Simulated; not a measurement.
{"material": "amorphous Si₇₆La₂₄ oxynitride with 18% N", "nominal_atomic_percent": {"La": 8.81, "N": 11.39, "O": 51.91, "Si": 27.89}, "how_its_cells_were_made": "The learned potential PET-MAD-S 1.6 cooled 6 melts of about 99 atoms (starting temperature 3800 to 4300 K) at 83 to 96 K/ps, with its pressure corrected to DFT's, to 45% of their starting temperature, and then to 300 K in a few ps. VASP, in r²SCAN+rVV10 without spin, then relaxed each glass's atoms and volume at 0 K. Springs kept the hot anions from pairing. So fast a quench leaves more disorder than a real glass has, and the composition may really crystallise or unmix.", "cell": "Number 1 of 6. One cell's values scatter about the glass's.", "atoms_in_the_cell": {"La": 9, "N": 11, "O": 51, "Si": 27}, "structure": {"method": "A learned potential's quench, last relaxed in r²SCAN+rVV10 by our DFT code.", "cubic_cell_side_angstrom": 11.127, "positions_angstrom": {"La": [[8.41, 6.34, 6.31], [2.8, 8.79, 0.72], [9.83, 7.22, 10.99], [5.63, 2.94, 5.1], [7.07, 1.32, 8.4], [10.16, 8.5, 3.6], [7.07, 10.14, 0.13], [2.41, 3.47, 8.72], [9.78, 2.64, 0.6]], "N": [[5.64, 0.29, 9.97], [7.08, 8.31, 2.26], [3.31, 3.67, 4.37], [3.91, 5.28, 8.23], [9.39, 4.87, 10.12], [10.35, 5.62, 7.46], [9.94, 4.06, 2.72], [6.7, 5.35, 8.83], [7.18, 7.46, 10.82], [0.97, 5.26, 9.7], [4.35, 0.6, 4.79]], "O": [[5.29, 0.44, 2.18], [5.99, 7.47, 4.67], [2.74, 10.9, 2.69], [4.27, 11.12, 7.64], [4.66, 9.32, 3.24], [6.94, 5.48, 1.6], [8.96, 10.38, 8.18], [7.75, 3.85, 4.58], [11.08, 3.37, 8.16], [1.04, 2.12, 4.67], [11.04, 10.06, 6.83], [6.92, 9.88, 4.45], [0.96, 7.87, 10.67], [5.47, 3.16, 7.54], [6.19, 2.96, 2.09], [10.11, 3.73, 5.51], [3.67, 6.28, 4.35], [1.47, 4.08, 6.35], [7.09, 1.27, 3.85], [9.41, 9.54, 10.62], [4.89, 4.49, 0.3], [2.32, 10.49, 6.05], [10.63, 6.69, 1.96], [7.29, 3.53, 10.88], [3.11, 5.18, 2.07], [0.31, 1.1, 2.32], [5.66, 5.43, 6.18], [1.14, 5.36, 3.67], [2.78, 1.03, 9.45], [2.43, 7.46, 8.61], [8.98, 0.91, 10.12], [0.74, 2.24, 10.59], [4.12, 7.53, 6.6], [0.16, 10.85, 4.43], [8.21, 3.24, 8.35], [3.55, 9.73, 10.04], [0.89, 8.48, 4.87], [8.83, 11.07, 5.67], [0.65, 9.49, 2.01], [0.24, 11.01, 9.43], [9.1, 8.55, 5.91], [4.89, 7.01, 1.28], [2.9, 1.96, 6.53], [5.16, 7.58, 8.99], [9.86, 6.31, 4.33], [7.83, 0.95, 1.37], [9.58, 1.81, 3.98], [7.77, 7.66, 8.18], [6.57, 0.95, 6.22], [3.03, 6.41, 10.9], [1.74, 11.12, 0.44]], "Si": [[9.44, 9.92, 6.67], [10.99, 4.25, 6.72], [9.24, 3.45, 4.15], [2.75, 5.09, 3.67], [6.62, 1.39, 2.3], [10.64, 4.84, 8.96], [7.91, 4.32, 9.47], [4.14, 11.05, 9.31], [3.98, 5.71, 0.86], [1.27, 10.95, 1.99], [3.89, 6.98, 8.13], [3.53, 0.41, 6.24], [11.07, 1.25, 3.94], [6.58, 7.07, 1.22], [9.77, 10.73, 9.59], [5.43, 4.75, 7.8], [0.93, 9.88, 5.59], [10.69, 5.53, 3.13], [6.71, 7.08, 9.22], [4.24, 10.94, 3.35], [6.35, 4.11, 0.94], [4.79, 6.67, 5.43], [7.34, 0.18, 5.07], [2.22, 2.96, 5.38], [1.74, 6.7, 9.87], [1.33, 0.8, 10.22], [6.16, 8.72, 3.61]]}}, "density": {"method": "The volume that VASP's r²SCAN+rVV10 gave after the learned potential's quench.", "known_error": "It was 4% from the measured density (root mean square) in 45 oxide glasses and dense films.", "g_per_cm3": 3.59}, "thermal_conductivity": {"method": "Calculated by the harmonic theory of Allen and Feldman, in r²SCAN+rVV10 without spin, by our plane-wave PAW DFT code. That relaxed the cell's atoms again at its volume, to 0.003 eV/Å, and found its force constants by perturbation theory, at 500 eV and Γ. They were interpolated to 4×4×4 wavevectors, with the long-ranged forces of the Born charges. A mode's diffusivity sums its couplings to the others by the heat flux, and we gave that sum's delta function a Gaussian's standard deviation of 1.4 meV, which is four spacings of the lower half of the modes. The modes have Bose–Einstein statistics, and the structure is frozen at every temperature. Anharmonicity, the long free paths of sound waves, any electrons' heat and a film's interfaces are left out.", "known_error": "It usually reads low, and it failed its check on films. For about 55 bulk oxide glasses at room temperature, it gave a median 0.8 of the measured value, and 0.65 to 1.1 for eight in ten. About a quarter of those were measured as diffusivities, which we multiplied by our own heat capacities. For 19 oxide and nitride films the median was 0.8 too, but that range was 0.5 to 1.6, and it predicted the changes between one laboratory's films no better than assuming none. In–Zn and In–Ga–Zn oxides read 0.45 to 0.75, and no oxide of Hf or Zr could be checked. Other temperatures are nearly unchecked, and the cold values can be much lower still, as Si₃N₄'s was at 100 K.", "cautions": ["Some of these results are doubtful; see the notes after them."], "at_300_k_w_per_m_k": 0.722, "along_x_y_and_z_at_300_k_w_per_m_k": [0.71, 0.646, 0.809], "by_temperature_w_per_m_k": {"100 K": 0.363, "150 K": 0.498, "200 K": 0.596, "250 K": 0.667, "300 K": 0.722, "400 K": 0.796, "500 K": 0.843, "600 K": 0.873}, "notes_on_the_results": {"cautions": ["In this cell, some interpolated modes away from Γ are imaginary, and are left out."]}}, "dielectric_response": {"method": "Perturbation theory in r²SCAN+rVV10 by our DFT code, on a shifted 2×2×2 mesh, with the ions' part from the harmonic modes at Γ. One soft mode can dominate that part in a cell.", "known_error": "These weren't themselves checked against measurements. In 356 oxide cells both constants were a median 2% above those of a method in VASP, whose static constant erred by about 25% against measured oxides. That one was 1.6 to 1.8 times too high for five of nine films with much La or Zr, and only 0.4 to 0.6 of the four highest measured constants, those of Nb₂O₅, SrTa₂O₆, LaLuO₃ and a bismuth borate.", "electronic_dielectric_constant": 3.04, "static_dielectric_constant": 9.04, "mean_born_charges_e": {"La": 3.91, "N": -2.3, "O": -1.91, "Si": 3.24}}, "run_times": ["r²SCAN+rVV10 relaxation, perturbation theory with a field and Allen–Feldman sums in our DFT code (98 atoms): 511 s on 16 vCPUs (AMD EPYC)."]}